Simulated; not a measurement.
{"material": "monolayer antimonene on VN(100)", "family": "contacts to monolayer semiconductors", "design": {"channel": "antimonene", "contact": "VN", "face": null}, "system": "monolayer antimonene on VN(100)", "channel": "antimonene", "contact": "VN", "contact_structure": "rock salt", "contact_face": "(100)", "method": "One unstrained sheet on a slab of the contact, relaxed in r²SCAN+rVV10 by our DFT code, with 0.1 eV of Gaussian smearing, from a structure that the learned potential PET-MAD had chosen and relaxed. The free sheet's HSE06 band edges, with spin–orbit shifts from r²SCAN in VASP, are placed by the electrostatic potential at the sheet's innermost atoms. The values are the cells' weighted mean.", "check_against_measurements": {"summary": "Against published spectra of 18 monolayers on clean conductors (such as those of Bruix et al.), hole barriers were 0.20 eV off (root mean square, and 0.64 at worst), and the change from one channel to another 0.13 eV off, while three monolayer transistors' electron barriers (Xing et al. and Liu et al.) were 0.16 to 0.63 eV under the calculated ones. The change from one contact to another is much less sure: in those spectra it was 0.23 eV off, no better than predicting no change (0.20), and in devices, mostly of thicker flakes that were calculated as one sheet, it was 0.34 eV off against 0.42, a gain that rests on one laboratory's series, with only 5 of 14 large calculated changes measured at half their size or more. One more measured contact gave no result, as its relaxation didn't settle. A later comparison, with one spectrum each of MoSSe, WSSe, PtTe₂, phosphorene, arsenene and PbI₂ (such as that of Sakano et al.), was worse: their hole barriers were 0.38 eV off (0.73 for phosphorene), and a change of channel 0.41 eV, against 0.73 for predicting none. Beyond those, only the dichalcogenides of Mo and W, PtSe₂, InSe and GaSe were compared. The other properties, the metallic compounds and most of the other contacts weren't.", "properties": {"electron barrier": {"bar": "missed, with an error of 0.23 eV in a change of contact in spectra, against 0.20 for predicting no change, though it met the bar in devices and, over all the spectra, for a change of channel", "least_change_taken_as_resolved": "0.45 eV"}, "hole barrier": {"bar": "missed, with an error of 0.23 eV in a change of contact in spectra, against 0.20 for predicting no change, though it met the bar in devices and, over all the spectra, for a change of channel", "least_change_taken_as_resolved": "0.45 eV"}}, "failed": {"a barrier's change between two contacts, against spectra": "an error in a change of 0.23 eV, against a bar of 0.40 and 0.20 for predicting no change, though it beat that against devices"}}, "limits": "This is an ideal, clean and static contact to an undoped sheet, unlike a metal that is evaporated straight onto one. The free sheet's edges are moved rigidly, which leaves out the contact's screening of the gap and the mixing of their states. Barriers read from transistors can be far lower. Only pure Fe, Co and Ni have spin, and no charge density wave is looked for, though a contact's free top layer can relax into one. The sheet can shift one thin slab's work function by up to about 0.3 eV.", "caution": "Some of these results are doubtful; see the notes after them.", "definitions": "The electron barrier is the sheet's conduction edge less the Fermi level, and the hole barrier the Fermi level less its valence edge. The spacing is between the two facing planes of atoms. The work of separation parts the two without letting either relax.", "free_sheet": {"structure": "buckled honeycomb", "lattice_A": [4.071, 4.071], "ionisation_energy_eV": 4.9, "electron_affinity_eV": 3.431}, "values": {"electron_barrier_eV": 0.441, "hole_barrier_eV": 1.028, "work_function_of_slab_underside_eV": 3.783, "vacuum_level_change_on_adding_sheet_eV": 0.116, "rigid_work_of_separation_J_per_m2": 0.551, "spacing_between_outer_planes_A": 3.011}, "cells": [{"contact_thickness": "5 planes", "contact_strains": [0.0338, -0.0053], "area_A2": 43.05, "weight": 0.5, "values": {"electron_barrier_eV": 0.459, "hole_barrier_eV": 1.011, "work_function_of_slab_underside_eV": 3.781, "vacuum_level_change_on_adding_sheet_eV": 0.137, "rigid_work_of_separation_J_per_m2": 0.535, "spacing_between_outer_planes_A": 3.028}, "largest_force_eV_per_A": 0.036, "structure_from_learned_potential": {"cell_A": [[4.071, 0.0, 0.0], [-2.035, 10.576, 0.0], [0.0, 0.0, 26.984]], "symbols": ["Sb", "Sb", "Sb", "Sb", "Sb", "Sb", "V", "V", "V", "V", "V", "N", "N", "N", "N", "N", "V", "V", "V", "V", "V", "N", "N", "N", "N", "N", "V", "V", "V", "V", "V", "N", "N", "N", "N", "N", "V", "V", "V", "V", "V", "N", "N", "N", "N", "N", "V", "V", "V", "V", "V", "N", "N", "N", "N", "N"], "positions_A": [[0.004, 9.28, 18.092], [2.037, 10.497, 19.714], [2.042, 13.033, 18.327], [4.077, 14.194, 19.984], [0.007, 16.463, 18.192], [2.039, 17.622, 19.843], [2.085, 2.184, 15.106], [-0.002, 0.007, 15.08], [2.054, 6.044, 15.17], [-0.045, 4.178, 15.095], [0.003, 8.785, 15.172], [0.004, 10.716, 15.302], [2.04, 8.569, 15.293], [2.017, 4.133, 15.342], [0.015, 2.108, 15.267], [-0.003, 6.234, 15.289], [0.0, 2.115, 13.243], [2.035, 0.0, 13.243], [0.0, 6.346, 13.243], [2.035, 4.23, 13.243], [2.035, 8.461, 13.243], [-2.035, 10.576, 13.226], [0.0, 8.461, 13.226], [0.0, 4.23, 13.226], [2.035, 2.115, 13.226], [2.035, 6.346, 13.226], [2.035, 2.115, 11.263], [0.0, 0.0, 11.263], [2.035, 6.346, 11.263], [0.0, 4.23, 11.263], [0.0, 8.461, 11.263], [2.035, 0.0, 11.148], [2.035, 8.461, 11.148], [2.035, 4.23, 11.148], [0.0, 2.115, 11.148], [0.0, 6.346, 11.148], [0.0, 2.115, 9.027], [2.035, 0.0, 9.027], [0.0, 6.346, 9.027], [2.035, 4.23, 9.027], [2.035, 8.461, 9.027], [-2.035, 10.576, 9.155], [0.0, 8.461, 9.155], [0.0, 4.23, 9.155], [2.035, 2.115, 9.155], [2.035, 6.346, 9.155], [2.035, 2.115, 7.239], [0.0, 0.0, 7.239], [2.035, 6.346, 7.239], [0.0, 4.23, 7.239], [0.0, 8.461, 7.239], [2.035, 0.0, 7.0], [2.035, 8.461, 7.0], [2.035, 4.23, 7.0], [0.0, 2.115, 7.0], [0.0, 6.346, 7.0]]}, "structure_after_dft": {"cell_A": [[4.071, 0.0, 0.0], [-2.035, 10.576, 0.0], [0.0, 0.0, 26.984]], "symbols": ["Sb", "Sb", "Sb", "Sb", "Sb", "Sb", "V", "V", "V", "V", "V", "N", "N", "N", "N", "N", "V", "V", "V", "V", "V", "N", "N", "N", "N", "N", "V", "V", "V", "V", "V", "N", "N", "N", "N", "N", "V", "V", "V", "V", "V", "N", "N", "N", "N", "N", "V", "V", "V", "V", "V", "N", "N", "N", "N", "N"], "positions_A": [[-0.0, 9.228, 18.096], [2.035, 10.497, 19.631], [2.03, 13.051, 18.306], [4.066, 14.124, 20.015], [-0.002, 16.407, 18.29], [2.033, 17.609, 19.884], [2.039, 2.137, 15.087], [-0.004, 0.075, 15.062], [2.032, 6.024, 15.138], [0.002, 4.116, 15.071], [0.002, 8.78, 15.137], [-0.002, 10.717, 15.344], [2.035, 8.571, 15.259], [2.037, 4.109, 15.361], [0.003, 2.093, 15.319], [-0.0, 6.231, 15.252], [0.0, 2.115, 13.24], [2.035, 0.0, 13.24], [0.0, 6.346, 13.24], [2.035, 4.23, 13.24], [2.035, 8.461, 13.24], [-2.035, 10.576, 13.195], [0.0, 8.461, 13.195], [0.0, 4.23, 13.195], [2.035, 2.115, 13.195], [2.035, 6.346, 13.195], [2.035, 2.115, 11.173], [0.0, 0.0, 11.173], [2.035, 6.346, 11.173], [0.0, 4.23, 11.173], [0.0, 8.461, 11.173], [2.035, 0.0, 11.186], [2.035, 8.461, 11.186], [2.035, 4.23, 11.186], [0.0, 2.115, 11.186], [0.0, 6.346, 11.186], [0.0, 2.115, 9.146], [2.035, 0.0, 9.146], [0.0, 6.346, 9.146], [2.035, 4.23, 9.146], [2.035, 8.461, 9.146], [-2.035, 10.576, 9.162], [0.0, 8.461, 9.162], [0.0, 4.23, 9.162], [2.035, 2.115, 9.162], [2.035, 6.346, 9.162], [2.035, 2.115, 7.283], [0.0, 0.0, 7.283], [2.035, 6.346, 7.283], [0.0, 4.23, 7.283], [0.0, 8.461, 7.283], [2.035, 0.0, 7.036], [2.035, 8.461, 7.036], [2.035, 4.23, 7.036], [0.0, 2.115, 7.036], [0.0, 6.346, 7.036]]}}, {"contact_thickness": "6 planes", "contact_strains": [0.0338, -0.0053], "area_A2": 43.05, "weight": 0.5, "values": {"electron_barrier_eV": 0.424, "hole_barrier_eV": 1.045, "work_function_of_slab_underside_eV": 3.786, "vacuum_level_change_on_adding_sheet_eV": 0.096, "rigid_work_of_separation_J_per_m2": 0.566, "spacing_between_outer_planes_A": 2.995}, "largest_force_eV_per_A": 0.011, "structure_from_learned_potential": {"cell_A": [[4.071, 0.0, 0.0], [-2.035, 10.576, 0.0], [0.0, 0.0, 29.117]], "symbols": ["Sb", "Sb", "Sb", "Sb", "Sb", "Sb", "V", "V", "V", "V", "V", "N", "N", "N", "N", "N", "V", "V", "V", "V", "V", "N", "N", "N", "N", "N", "V", "V", "V", "V", "V", "N", "N", "N", "N", "N", "V", "V", "V", "V", "V", "N", "N", "N", "N", "N", "V", "V", "V", "V", "V", "N", "N", "N", "N", "N", "V", "V", "V", "V", "V", "N", "N", "N", "N", "N"], "positions_A": [[-0.002, 0.83, 20.212], [2.032, 2.046, 21.835], [2.04, 4.591, 20.465], [4.074, 5.755, 22.117], [0.003, 8.02, 20.32], [2.035, 9.18, 21.97], [2.031, 2.161, 17.193], [-0.003, 0.342, 17.285], [2.011, 6.269, 17.213], [0.006, 4.308, 17.226], [0.003, 8.161, 17.282], [-0.0, 10.691, 17.397], [2.032, 8.354, 17.393], [2.036, 4.226, 17.409], [-0.003, 2.275, 17.446], [-0.014, 6.252, 17.489], [0.0, 2.115, 15.434], [2.035, 0.0, 15.434], [0.0, 6.346, 15.434], [2.035, 4.23, 15.434], [2.035, 8.461, 15.434], [-2.035, 10.576, 15.294], [0.0, 8.461, 15.294], [0.0, 4.23, 15.294], [2.035, 2.115, 15.294], [2.035, 6.346, 15.294], [2.035, 2.115, 13.143], [0.0, 0.0, 13.143], [2.035, 6.346, 13.143], [0.0, 4.23, 13.143], [0.0, 8.461, 13.143], [2.035, 0.0, 13.303], [2.035, 8.461, 13.303], [2.035, 4.23, 13.303], [0.0, 2.115, 13.303], [0.0, 6.346, 13.303], [0.0, 2.115, 11.32], [2.035, 0.0, 11.32], [0.0, 6.346, 11.32], [2.035, 4.23, 11.32], [2.035, 8.461, 11.32], [-2.035, 10.576, 11.142], [0.0, 8.461, 11.142], [0.0, 4.23, 11.142], [2.035, 2.115, 11.142], [2.035, 6.346, 11.142], [2.035, 2.115, 9.019], [0.0, 0.0, 9.019], [2.035, 6.346, 9.019], [0.0, 4.23, 9.019], [0.0, 8.461, 9.019], [2.035, 0.0, 9.15], [2.035, 8.461, 9.15], [2.035, 4.23, 9.15], [0.0, 2.115, 9.15], [0.0, 6.346, 9.15], [0.0, 2.115, 7.236], [2.035, 0.0, 7.236], [0.0, 6.346, 7.236], [2.035, 4.23, 7.236], [2.035, 8.461, 7.236], [-2.035, 10.576, 7.0], [0.0, 8.461, 7.0], [0.0, 4.23, 7.0], [2.035, 2.115, 7.0], [2.035, 6.346, 7.0]]}, "structure_after_dft": {"cell_A": [[4.071, 0.0, 0.0], [-2.035, 10.576, 0.0], [0.0, 0.0, 29.117]], "symbols": ["Sb", "Sb", "Sb", "Sb", "Sb", "Sb", "V", "V", "V", "V", "V", "N", "N", "N", "N", "N", "V", "V", "V", "V", "V", "N", "N", "N", "N", "N", "V", "V", "V", "V", "V", "N", "N", "N", "N", "N", "V", "V", "V", "V", "V", "N", "N", "N", "N", "N", "V", "V", "V", "V", "V", "N", "N", "N", "N", "N", "V", "V", "V", "V", "V", "N", "N", "N", "N", "N"], "positions_A": [[0.001, 0.751, 20.177], [2.037, 2.017, 21.711], [2.032, 4.583, 20.398], [4.068, 5.658, 22.102], [-0.002, 7.933, 20.366], [2.034, 9.134, 21.961], [2.035, 2.209, 17.186], [0.001, 0.322, 17.257], [2.036, 6.209, 17.197], [-0.001, 4.253, 17.205], [-0.001, 8.136, 17.258], [-0.0, 10.685, 17.355], [2.035, 8.354, 17.349], [2.035, 4.211, 17.443], [-0.001, 2.264, 17.463], [0.0, 6.216, 17.479], [0.0, 2.115, 15.382], [2.035, 0.0, 15.382], [0.0, 6.346, 15.382], [2.035, 4.23, 15.382], [2.035, 8.461, 15.382], [-2.035, 10.576, 15.294], [0.0, 8.461, 15.294], [0.0, 4.23, 15.294], [2.035, 2.115, 15.294], [2.035, 6.346, 15.294], [2.035, 2.115, 13.172], [0.0, 0.0, 13.172], [2.035, 6.346, 13.172], [0.0, 4.23, 13.172], [0.0, 8.461, 13.172], [2.035, 0.0, 13.287], [2.035, 8.461, 13.287], [2.035, 4.23, 13.287], [0.0, 2.115, 13.287], [0.0, 6.346, 13.287], [0.0, 2.115, 11.297], [2.035, 0.0, 11.297], [0.0, 6.346, 11.297], [2.035, 4.23, 11.297], [2.035, 8.461, 11.297], [-2.035, 10.576, 11.169], [0.0, 8.461, 11.169], [0.0, 4.23, 11.169], [2.035, 2.115, 11.169], [2.035, 6.346, 11.169], [2.035, 2.115, 9.081], [0.0, 0.0, 9.081], [2.035, 6.346, 9.081], [0.0, 4.23, 9.081], [0.0, 8.461, 9.081], [2.035, 0.0, 9.167], [2.035, 8.461, 9.167], [2.035, 4.23, 9.167], [0.0, 2.115, 9.167], [0.0, 6.346, 9.167], [0.0, 2.115, 7.253], [2.035, 0.0, 7.253], [0.0, 6.346, 7.253], [2.035, 4.23, 7.253], [2.035, 8.461, 7.253], [-2.035, 10.576, 7.002], [0.0, 8.461, 7.002], [0.0, 4.23, 7.002], [2.035, 2.115, 7.002], [2.035, 6.346, 7.002]]}}], "notes_on_the_results": {"notes": ["some of the sheet's atoms lie about a bond's length from the contact's, so mixed states may lie in its gap"]}, "run_times": ["starting structure from the learned potential PET-MAD, 2 runs (56 to 66 atoms): 35 to 41 s each on 16 vCPUs (Intel Xeon).", "r²SCAN+rVV10 relaxation in our DFT code, 2 runs (56 to 66 atoms): 254 to 284 s each on 16 vCPUs (AMD EPYC).", "r²SCAN+rVV10 single point in our DFT code, 2 runs (56 to 66 atoms): 98 to 155 s each on 16 vCPUs (AMD EPYC).", "r²SCAN+rVV10 single points on the whole and its two parts in our DFT code, 2 runs (56 to 66 atoms): 248 to 349 s each on 16 vCPUs (Intel Xeon)."]}